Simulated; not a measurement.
{"formula": "Mn4Nb2O9", "space_group": "P-3c1", "property": "relaxed structure and ground state", "method": {"name": "revPBE+D3", "program": "dft", "in_general": "The crystal is relaxed with density functional theory in a plane-wave PAW code, using revPBE+D3, with spin. That is revPBE, a GGA functional, with the D3(BJ) correction for dispersion forces. DFT starts from a learned potential's guess (PET-MAD or PET-OMat) where that lies near the starting structure, and from the starting structure too where the guess goes far. A few collinear magnetic orders are tried wherever a moment survives, and the relaxation keeps the starting symmetry unless such an order lowers it. All this is at 0 K, for perfectly ordered crystals, without zero-point energy, spin–orbit coupling or a Hubbard U."}, "caution": "Some of these results are doubtful; see the notes after them.", "structure": {"cell": {"a": 5.299, "c": 14.276}, "sites": [["Mn", "4d", "1/3", "2/3", 0.0165], ["Mn", "4d", "1/3", "2/3", 0.2956], ["Nb", "4c", 0, 0, 0.1405], ["O", "6f", 0.2809, 0, 0.25], ["O", "12g", 0.0198, 0.3362, 0.9153]], "relaxed_in": "revPBE+D3", "starting_structure": "a measured one from the Crystallography Open Database", "before_relaxation": {"space_group": "P-3c1", "cell": {"a": 5.329, "c": 14.315}, "sites": [["Mn", "4d", "1/3", "2/3", 0.019], ["Mn", "4d", "1/3", "2/3", 0.3034], ["Nb", "4c", 0, 0, 0.1426], ["O", "6f", 0.276, 0, 0.25], ["O", "12g", 0.028, 0.336, 0.914]]}}, "values": {"volume_Å3_per_atom": 11.57, "density_g_per_cm3": 5.26, "formation_energy_eV_per_atom": -2.03, "band_gap_eV": 1.56, "least_direct_gap_eV": 1.56, "magnetic_order": "antiferromagnetic", "net_spin_moment_μB_per_formula_unit": 0.0, "largest_atomic_spin_moment_μB": 3.96}, "measured": ["Measured at an unlisted temperature: a = 5.329 Å and c = 14.315 Å (Rohweder and Müller-Buschbaum, Journal of the Less Common Metals, 1988; COD 2002395). The relaxed volume is 1.4% smaller. In the measured cell, the relaxed fractional coordinates put every atom within 0.12 Å of its measured place."], "notes_on_the_results": {"notes": ["Relaxed Mn₄Nb₂O₉: space group P-3c1, 30 atoms in the primitive cell, 11.57 Å³ per atom, 5.26 g/cm³", "Neighbours: Mn1 has 6 O (3 at 2.10 and 3 at 2.24 Å) [MnO₆ octahedron, angles 83 to 100°]. Mn2 has 6 O (3 at 2.03 and 3 at 2.42 Å) [MnO₆ octahedron, uneven bonds, angles 75 to 110°]. Nb has 6 O (3 at 1.91 and 3 at 2.16 Å) [NbO₆ octahedron, uneven bonds, angles 73 to 104°]. O1 has 2 Mn at 2.03 Å and 2 Nb at 2.16 Å. O2 has 1 Nb at 1.91 Å and 3 Mn (1 at 2.10, 1 at 2.24 and 1 at 2.42 Å). The shortest Mn–Mn distance is 3.10 Å, Nb–Nb 3.13 Å and Mn–Nb 3.19 Å.", "Formation energy: −2.030 eV per atom, from antiferromagnetic γ-Mn (space group I4/mmm, not its usual form), bcc Nb (space group Im-3m) and O₂ molecules.", "D3's coefficients for Mn aren't steady in this crystal. As its lengths go from 85% to 102%, their change moves D3's energy by 214 meV per atom, by the program s-dftd3. In our tests of HSE06+D3, crystals in which it moved by over 8 meV per atom typically came out 2% larger in volume than in r²SCAN+rVV10, and others 3% smaller. So this cell and its energy may be false.", "Magnetism: antiferromagnetic, with no net moment. Spins are opposed in all of the Mn1–Mn1 pairs at 3.10 Å and in none of the Mn1–Mn2 pairs at 3.15 Å. The spins form alternating (100) layers, 1.5 to 3.1 Å apart. The moments within atomic spheres, whose radii are about 0.4 of each atom's shortest bond and so grow with it, are Mn1 ±3.96, Mn2 ±3.86 μB.", "This is the lowest state found from 52 collinear starts. On the structure relaxed from parallel spins, rougher runs with fewer k-points give the states these energies in meV per Mn, by the share of pairs that are opposed: this order (none of Mn1–Mn2 at 3.12 Å, all of Mn1–Mn1 at 3.13 Å and all of Mn2–Mn2 at 6.47 Å), −110; half of Mn1–Mn2 at 3.12 Å, all of Mn1–Mn1 at 3.13 Å and all of Mn2–Mn2 at 6.47 Å, −102; half of Mn1–Mn2 at 3.12 Å, all of Mn1–Mn1 at 3.13 Å and none of Mn2–Mn2 at 6.47 Å, −101; all of Mn1–Mn2 at 3.12 Å, all of Mn1–Mn1 at 3.13 Å and all of Mn2–Mn2 at 6.47 Å, −93; parallel, 0. With each relaxed and with the full k-points, this state lies 119 meV per Mn below parallel spins. The list leaves out further states, from −93 up.", "Band gap (revPBE+D3): 1.56 eV, direct, at Γ."], "on_the_method": {"caveats": ["D3's coefficients for Mn aren't steady in this crystal. As its lengths go from 85% to 102%, their change moves D3's energy by 214 meV per atom, by the program s-dftd3. In our tests of HSE06+D3, crystals in which it moved by over 8 meV per atom typically came out 2% larger in volume than in r²SCAN+rVV10, and others 3% smaller. So this cell and its energy may be false.", "D3's coefficients change steeply with this crystal's size, which may have given it a false cell, energy, modulus or magnetic order."]}}, "run_times": {"this_calculation": ["The learned potential PET-OMat, first guess at the structure, which DFT may not use (30 atoms): 15 s on 4 vCPUs (Intel Xeon).", "revPBE+D3 single point, 46 runs (30 atoms, spin-polarised): from 8 s to 29 s (both of those: 50 k-points, light settings) on 4 vCPUs, summing to 13 min.", "revPBE+D3 single point, 11 runs (spin-polarised): from 8 s (30 atoms, 144 k-points) to 48 s (60 atoms, 36 k-points, light settings) on 16 vCPUs, summing to 3.7 min.", "revPBE+D3 relaxation, 2 runs (30 atoms, spin-polarised, 7 steps): 36 s (72 k-points) and 42 s (36 k-points) on 16 vCPUs.", "revPBE+D3 single point with band energies, 2 runs (30 atoms, 144 k-points, spin-polarised): 14 s (bands at 11 k-points) and 98 s (bands at 48 k-points) on 16 vCPUs (AMD EPYC).", "s-dftd3, D3 dispersion energies at several volumes (30 atoms): 2 s on 4 vCPUs (Intel Xeon).", "Together these used 2.7 vCPU-hours."]}}